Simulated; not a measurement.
{"formula": "Zn(H2PO2)2·H2O", "space_group": "P2_1/c", "property": "relaxed structure and formation energy", "method": {"name": "r²SCAN", "program": "dft", "known_error": "On oxides and halides in our tests, it missed measured formation enthalpies by 0.07 eV per atom and volumes by 1% on average. Its competing phases and elements may have used any of our builds. Put on one zero, their energies agreed within 0.13 meV per atom in nine of ten, but about one magnetic run in fifty ended in another state."}, "notes": ["The hull is built from a list of measured and predicted phases of these elements, in the same method. Most of those were relaxed by a learned potential and then loosely by DFT, which in a few left the potential's cell as it was.", "The formation energy leaves out zero-point energy, which matters with so much hydrogen.", "A label such as H1 counts that element's sites, in the structure's order.", "The formation energy is relative to hcp Zn, H₂ molecules, black P (measured enthalpies usually start from red P or else from white P, which lies higher) and O₂ molecules.", "Our list of phases has no other structure of this formula, so none was compared.", "The gap in r²SCAN is typically 20 to 30% too narrow, by our tests."], "structure": {"cell": {"a": 7.625, "b": 7.512, "c": 10.399, "beta": 105.15}, "sites": [["Zn", "4e", 0.1957, 0.0406, 0.1031], ["H", "4e", 0.1268, 0.6054, 0.1691], ["H", "4e", 0.1718, 0.0848, 0.4159], ["H", "4e", 0.1766, 0.6988, 0.4205], ["H", "4e", 0.3862, 0.6611, 0.4575], ["H", "4e", 0.4077, 0.1439, 0.8067], ["H", "4e", 0.3726, -0.0146, 0.6213], ["P", "4e", 0.0366, 0.1967, 0.34], ["P", "4e", 0.4704, 0.1306, 0.6911], ["O", "4e", 0.0348, 0.1332, 0.9196], ["O", "4e", 0.0626, 0.2197, 0.2011], ["O", "4e", 0.2798, 0.6635, 0.4933], ["O", "4e", 0.329, 0.5887, 0.7734], ["O", "4e", 0.417, 0.2016, 0.1075]], "relaxed_in": "r²SCAN", "before_relaxation": {"source": "a measured one from the Crystallography Open Database", "space_group": "P2_1/c", "cell": {"a": 7.685, "b": 7.376, "c": 10.468, "beta": 104.16}, "sites": [["Zn", "4e", 0.1926, 0.0413, 0.1037], ["H", "4e", 0.093, 0.5888, 0.1669], ["H", "4e", 0.1517, 0.0791, 0.4118], ["H", "4e", 0.2248, 0.6771, 0.4051], ["H", "4e", 0.3868, 0.6641, 0.4629], ["H", "4e", 0.3923, 0.1082, 0.7824], ["H", "4e", 0.3939, 0.0037, 0.6158], ["P", "4e", 0.0391, 0.1844, 0.3482], ["P", "4e", 0.4685, 0.1223, 0.6932], ["O", "4e", 0.0285, 0.1449, 0.9266], ["O", "4e", 0.0616, 0.2101, 0.2107], ["O", "4e", 0.2857, 0.6466, 0.4825], ["O", "4e", 0.3315, 0.5983, 0.7658], ["O", "4e", 0.4062, 0.2137, 0.1072]]}}, "values": {"formation_energy_eV_per_atom": -1.178, "energy_above_hull_meV_per_atom": 39, "cohesive_energy_eV_per_atom": 3.78, "band_gap_eV": 5.5, "gap_is_direct": false, "least_direct_gap_eV": 5.53, "density_g_per_cm3": 2.47, "volume_Å3_per_atom": 10.27, "magnetic_order": "none", "dimensions_of_bonding": 3, "is_polar": false, "nearest_neighbours_Å": {"H–O": 0.98, "H–P": 1.4, "P–O": 1.51, "Zn–O": 2.04}, "neighbours": {"Zn": "6 O at 2.04 to 2.15 Å [ZnO₆ octahedron, angles 80 to 96°]", "H1, H2, H5 and H6": "1 P at 1.40 to 1.41 Å", "H3 and H4": "1 O at 0.98 Å, facing 1 O at 1.82 to 1.94 Å (O–H···O 164 to 169°)", "P1 and P2": "2 H at 1.40 to 1.41 Å and 2 O at 1.51 to 1.52 Å (O–P–O 114 to 116°)", "O1": "1 P at 1.52 Å and 2 Zn at 2.10 and 2.15 Å", "O2, O4 and O5": "1 P at 1.51 to 1.52 Å and 1 Zn at 2.04 to 2.10 Å (P–O–Zn 124 to 126°)", "O3": "2 H at 0.98 Å (107° apart) and 1 Zn at 2.11 Å"}, "shortest_distances_of_other_pairs_Å": {"Zn–Zn": 3.25}, "lowest_mixture_of_other_formulas": [{"formula": "Zn(H2PO4)2·2H2O", "space_group": "P2_1/c", "share_of_atoms": 0.75, "formation_energy_eV_per_atom": -1.572, "structure_is_from": "the Materials Project"}, {"formula": "ZnP2H4", "space_group": "I-42d", "share_of_atoms": 0.25, "formation_energy_eV_per_atom": -0.149, "structure_is_from": "our own calculations"}], "energy_above_that_mixture_meV_per_atom": 39}, "measured": ["Measured at an unlisted temperature: a = 7.685 Å, b = 7.376 Å, c = 10.468 Å and β = 104.16° (Polyhedron 16, 495, 1997; COD 1541035). The relaxed volume is 0.1% smaller. In the measured cell, the relaxed fractional coordinates put every atom but H within 0.19 Å of its measured place, and every H within 0.47 Å. A measured place of H is often rough, above all where it was found with X-rays, which hardly see H and put it too near the atom that it is bonded to.", "Measured: volume 10.27 Å³/atom (diffraction)."], "notes_on_the_results": {"notes": ["DFT reaches this structure both by itself and after a learned potential has taken the relaxation's first steps. No distortion of lower symmetry was looked for, except any that an order of spins or orbitals brings, so the crystal may be unstable against one.", "Through its 6 O, Zn shares an edge with 1 Zn. That count leaves out P.", "The relaxed crystal is itself among the listed phases, one from the Materials Project, and the Materials Project or the COD lists a sample in its space group.", "No moments survive from a start with parallel spins.", "The band gap is indirect, from a point near k = (0.23, 0, −0.57) to Γ. The least direct gap lies at Γ. Here k is in the reciprocal axes of the conventional cell."]}, "run_times": {"relaxation_and_ground_state": ["The learned potential PET-MAD, first guess at the structure, which DFT may not use (56 atoms): 28 s on 4 vCPUs (AMD EPYC).", "r²SCAN single point, 3 runs (56 atoms): from 12 s (18 k-points, spin-polarised) to 15 s (72 k-points) on 16 vCPUs (AMD EPYC), summing to 39 s.", "r²SCAN relaxation, 2 runs (56 atoms, 10 steps): 19 s (12 k-points) and 22 s (18 k-points) on 16 vCPUs (AMD EPYC).", "r²SCAN single point with band energies, 2 runs (56 atoms, 18 k-points): 13 s (bands at 16 k-points) and 29 s (bands at 69 k-points) on 16 vCPUs (AMD EPYC).", "Together these used 34 vCPU-minutes."]}}